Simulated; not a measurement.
{"formula": "CsRa2Ni2F9", "space_group": "R3m", "property": "electric field gradients and quadrupole couplings", "method": {"name": "r²SCAN+U (U = 2.4 eV on Ni)", "program": "our DFT code", "known_error": "In our tests on 74 crystals, none a known magnet or with a U, 83 quadrupole couplings lay typically 10% from the measured ones, but small ones can be far off, and in four salts with nearly degenerate d orbitals Fe's Mössbauer splittings were mostly 1.6 to 3 times too large."}, "notes": ["The gradients are for atoms at rest. Vzz is the tensor's principal value of largest size. A coupling is the size of eQVzz/h, for the isotope's tabulated quadrupole moment Q (Stone, IAEA, INDC(NDS)-0833, 2021). A site's number counts its element's sites in the structure's order.", "We haven't compared a gradient at Ra1 and Ra2 with measurement, so the known error doesn't cover it.", "The gradients are those of the magnetic state, whose order, uneven filling of the orbitals or slight distortion can give a site a gradient or an asymmetry that the structure's symmetry forbids. Where it makes a site's atoms differ, the largest is given. An NQR line leaves out the hyperfine field of that order, which would split it.", "The values leave out spin–orbit coupling.", "The remaining notes are on the crystal's structure and ground state.", "Nearly all the compounds of Ra from which the hull is built are copies of like elements' compounds, so a missing competing phase is likelier than usual.", "In our tests on five chlorides and bromides, the gap in r²SCAN with a U was up to 1.5 eV too narrow. We have tested no fluoride, whose gap may be several eV too narrow.", "r²SCAN+U can choose the wrong magnetic order, or give one to a crystal that really has none."], "caution": "Some of these results are doubtful; see the notes after them.", "structure": {"cell": {"a": 5.913, "c": 21.69}, "sites": [["Cs", "3a", 0, 0, 0], ["Ra", "3a", 0, 0, 0.2151], ["Ra", "3a", 0, 0, 0.4209], ["Ni", "3a", 0, 0, 0.6047], ["Ni", "3a", 0, 0, 0.8264], ["F", "9b", 0.1611, 0.8389, 0.5448], ["F", "9b", 0.167, 0.833, 0.317], ["F", "9b", 0.1639, 0.8361, 0.7796]], "relaxed_in": "r²SCAN+U (U = 2.4 eV on Ni)", "starting_structure": "a guess, made by putting other elements into another crystal's structure, with its cell estimated from like compounds, by learned potentials and a fit to DFT's volumes"}, "values": {"sites": {"Cs": {"Vzz_1e21_V_per_m2": 5.04, "asymmetry": 0.0, "Vzz_axis": "along c", "isotope": "133Cs", "quadrupole_coupling_size_MHz": 0.418, "highest_NQR_line_MHz": 0.09}, "Ra1": {"Vzz_1e21_V_per_m2": -22.2, "asymmetry": 0.0}, "Ra2": {"Vzz_1e21_V_per_m2": -1.43, "asymmetry": 0.0}, "Ni1": {"Vzz_1e21_V_per_m2": 0.122, "asymmetry": 0.0, "isotope": "61Ni", "quadrupole_coupling_size_MHz": 0.477, "highest_NQR_line_MHz": 0.238}, "Ni2": {"Vzz_1e21_V_per_m2": 0.148, "asymmetry": 0.0, "isotope": "61Ni", "quadrupole_coupling_size_MHz": 0.58, "highest_NQR_line_MHz": 0.29}, "F1": {"Vzz_1e21_V_per_m2": 8.43, "asymmetry": 0.1}, "F2": {"Vzz_1e21_V_per_m2": 7.15, "asymmetry": 0.14}, "F3": {"Vzz_1e21_V_per_m2": 5.32, "asymmetry": 0.47}}}, "ground_state": {"method": "r²SCAN+U", "program": "our DFT code", "energy_above_hull_meV_per_atom": 5, "magnetic_order": "ferrimagnetic"}, "notes_on_the_results": {"notes": ["The gradient at Ni1 and Ni2 is less sure than the known error says. In our repeats of gradients over 0.3 × 10²¹ V/m² that passed our other checks, our DFT code's and VASP's sizes differed by over a quarter at 17 of 48 sites of Ni and 12 of 44 of Ir, against 4% of all others.", "The remaining notes are on the crystal's structure and ground state.", "Its opposed Ni moments are equal, as in an antiferromagnet, and it counts as ferrimagnetic only because no symmetry relates their sites."]}, "run_times": {"this_property": ["Our DFT code, r²SCAN+U single point with electric field gradients (14 atoms, 196 k-points, spin-polarised): 2.1 min on 4 vCPUs (Intel Xeon)."]}}